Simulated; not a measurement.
{"formula": "Sr2CoTaO6", "space_group": "Fm-3m", "property": "point defect", "of": {"defect": "La on Sr's site"}, "method": {"name": "HSE06 supercell at one k-point, with the atoms held where r²SCAN left them after a search in PBEsol, and corrected for its size", "program": "VASP 6.6.1, with our DFT code for the band gap and the permittivities, and pydefect 0.10.1 for the correction"}, "notes": ["Charges from +1 to −1 were calculated, in a supercell of 60 atoms whose images lie 9.5 Å apart. There, at one mean-value k-point, away from Γ, VASP relaxed ten defect structures with PBEsol, and then, with r²SCAN, the best at each charge that the defect held. A relaxation stops, often at its first step in the second functional, once it is predicted to gain under 4 meV more in the first or 8 meV in the second, and that gain is counted. One that runs out of steps may have up to 50 meV left. The size correction (after Kumagai and Oba) uses a static permittivity of 21.", "Only the nearest neighbours are listed, so longer bonds may be left out. The host's Co may turn high-spin beside a defect, which wasn't sought, so lower states may have been missed.", "HSE06 may make the gap of a non-magnetic compound of Co far too wide, as it does pyrite's by over 1 eV, so levels may lie nearer one edge or both than is given.", "The remaining notes are on the crystal's structure and ground state.", "The gap in r²SCAN is typically 20 to 30% too narrow, by our tests."], "caution": "Some of these results are doubtful; see the notes after them.", "values": {"host_band_gap_eV": 3.98, "stable_charges": [1, 0], "further_charges_may_be_stable": true, "transition_levels": [{"charges": "+1/0", "above_valence_band_eV": 2.99, "below_conduction_band_eV": 0.99}]}, "structure": {"cell": {"a": 7.765}, "sites": [["Sr", "8c", 0.25, 0.25, 0.25], ["Co", "4a", 0, 0, 0], ["Ta", "4b", 0.5, 0.5, 0.5], ["O", "24e", 0.2461, 0, 0]], "relaxed_in": "r²SCAN", "starting_structure": "a calculated one from the Open Quantum Materials Database"}, "ground_state": {"method": "r²SCAN", "program": "our DFT code", "energy_above_hull_meV_per_atom": 0, "magnetic_order": "none"}, "notes_on_the_results": {"notes": ["VASP then ran HSE06 on two of the defect's structures and on the perfect cell, with the atoms held. Those are the states that were stable in r²SCAN or might become so, with any other spin that lay lowest in PBEsol but that neither of the two could hold, and the hybrid hasn't tested any other charge. The valence-band top is the perfect cell's highest level, moved by r²SCAN's step from its k-point to the true top, and the gap of 4.0 eV is HSE06's by our DFT code. These values leave out spin–orbit coupling, which narrows the ground state's gap by 0.03 eV.", "As the Fermi level rises through the gap, the defect's charge goes from +1 to 0. (+1/0) lies 2.99 eV above the valence-band top and 0.99 eV below the conduction-band bottom. No negative state was found to be stable in the gap (but no starting structure put a second electron into the first one's distortion).", "Counting from the valence-band top, the study from r²SCAN's energies, in the same gap, has (+1/0) at 3.57 eV. That study's energy at a charge of 0 isn't plain r²SCAN's, whose self-interaction tends to spread a carrier. The trapped electron's energy is taken from its orbital, as calculated in the same structure without that carrier.", "At a charge of +1, it has 12 O at 2.68 to 2.71 Å, where Sr had 12 O at 2.75 Å. At a charge of 0, with one unpaired electron and 85% of the atoms' spin on one Co, it has 12 O at 2.62 to 2.77 Å, where Sr had 12 O at 2.75 Å.", "With self-interaction taken out, the study in r²SCAN traps an electron 0.41 eV from the conduction-band bottom, at a charge of 0. Methods can differ by half an eV or more on such a carrier, even on one structure.", "Where La has a partly filled d or f shell, its levels are less sure, since its structures and spins come from semilocal functionals, and a hybrid too can misplace such a shell. At a charge of −1 the extra electrons spread widely from each of the search's usual starting structures that settled in PBEsol, whose conduction band lies too low. So four distorted starting structures were relaxed again at a k-point where that band lies 0.19 eV higher. None gave a settled structure with those electrons localised in the gap. A DX centre isn't ruled out."], "on_the_method": {"known_error": "Twenty donors' levels were 0.13 eV from measured ones on average, but the eight deeper than 0.1 eV were 0.3 off and the worst 1.2."}}, "run_times": {"this_property": ["Our DFT code, r²SCAN single point (10 atoms, 5×5×5 k-mesh): 5 s on 4 vCPUs (AMD EPYC).", "Our DFT code, HSE06 single point with band energies (10 atoms, 5×5×5 k-mesh, bands at 1 k-point): 11 s on 16 vCPUs (AMD EPYC).", "Our DFT code, r²SCAN single point with band energies (10 atoms, 6×6×6 k-mesh, bands at 4 k-points): 6 s on 4 vCPUs (AMD EPYC).", "Our DFT code, r²SCAN DFPT Γ-point phonons, permittivity and Born charges with their ground state (10 atoms, 5×5×5 k-mesh, further k-points of its own for the field's response): 27 s on 16 vCPUs (AMD EPYC).", "pydefect, finite-size charge corrections, 16 runs: 2 to 4 s each on 4 vCPUs (AMD EPYC), summing to 42 s.", "Its runs, timed or not, include those on the perfect crystal, and the semilocal search for the defect's structures."]}}